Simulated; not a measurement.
{"fragment": "Al(CH3CH(CH2)CH3)2I", "formula": "AlC8H18I", "abbreviations": {"CH3CH(CH2)CH3": "isobutyl, C4H9"}, "face": "D0₂₃-ZrAl₃(110)", "about": "Part of a network of reactions for the thermal atomic layer deposition of ZrAl3 on itself. The slab was cut from the crystal at rev-vdW-DF2's lattice (a = 4.007, c = 17.296 Å), and is 8.6 Å thick, with its lowest 57% of atoms held and Al outermost. In rev-vdW-DF2 it had the lowest surface energy of 26 endings of 5 low-index faces that aren't polar, each in its smallest cell, at chemical potentials midway between those of the film's equilibria with its two neighbouring solids. In rev-vdW-DF2's tests of this slab with Cl, CO and an adatom, a finer k-mesh than the energies' moved an energy of adsorption by up to 0.03 eV (1.9%), a wider cell (where the site was the same) by 0.01 eV (0.7%), and more held layers by 0.05 eV (3.6%), where the percentages are of those energies' mean size. The film is taken to be this form of the crystal, though it may grow in another, or be amorphous.", "method": "Plane-wave PAW DFT. rev-vdW-DF2 made the structures and vibrations, from starts that learned potentials proposed, and r²SCAN+rVV10, optB88-vdW and RPBE are single points on those structures. optB88-vdW is close kin to rev-vdW-DF2, so their agreement shows little, and RPBE has no dispersion, so it binds large fragments too weakly. A star marks what is adsorbed. Each fragment is alone in its cell on a clean face, where a film that grows is crowded and rough. Energies are electronic, with no zero-point energy unless they say so. The slab is Al110Zr30, with its lowest 80 atoms held, in a cell of 2.45 nm² by 27.5 Å, with a dipole correction. Its k-mesh is 2×2 shifted for structures and 2×2 shifted for energies, which are extrapolated from a Gaussian smearing of 0.2 eV. Each energy had a search for lower electronic states. rev-vdW-DF2's also tested for a magnet, and the other methods have spin only where it found one. Free molecules and solids were relaxed in rev-vdW-DF2 too, in cells and meshes of their own, and each method has one cutoff for them and the slab. Atoms count as bonded within 1.22 times the sum of their covalent radii plus 0.1 Å, and hollows of different stacking aren't told apart. Wavenumbers are with the slab held still, so by the reduced mass the stretch of a bond to one of its atoms is too low, by up to about half where that atom is much the lighter.", "search": "The learned potential PET-MAD relaxed 112 starts, which were made by docking it at random sites. It then tried 96 changes to the lowest. Another learned potential relaxed 144 more starts. DFT relaxed 4 of the proposed structures.", "known_errors": ["Against 9 binding energies of H, O and small molecules on Ru, Rh and Ir, derived from measurements, the mean absolute error was 0.33 eV (29% of the mean size) in rev-vdW-DF2, 0.49 (43%) in r²SCAN+rVV10, 0.33 (29%) in optB88-vdW and 0.29 (25%) in RPBE. In rev-vdW-DF2, all of them were too strong. RPBE's error is mostly that of NH₃ and two alkanes, which it binds too weakly or not at all. In rev-vdW-DF2, 7 differences between them of over 0.2 eV (0.61 on average) were 25% off, and 100% had the right sign. So rev-vdW-DF2 missed our pass mark (0.2 eV and 25%, with differences under 50% off and 85% right in sign). Trends between faces are barely tested. No measured case had a halogen, a precursor or a large ligand, or was on Mo or a compound.", "In all 26 whole reactions that were checked against tabulated enthalpies (of metal halides, carbonyls and RuO₄), all four methods put the way from the gaseous precursor to the film too far uphill, by a mean 1.6 to 1.9 eV a molecule (47% to 57% of the mean size). Their spread doesn't show this error, and how it's shared among the steps is unknown.", "A random 75 early fragments were searched again, about three times as hard and from another seed. In rev-vdW-DF2 that found a state over 0.1 eV lower (3% of a mean formation energy) in 6 of them, by at most 0.8 eV. The larger ones among them had had about 50 to 65 starts on PET-MAD, where later ones have 112."], "first_starts_that_became_something_else_on_PET-MAD": {"Al(CH3CH(CH2)CH3)I* + CH3CH(CH2)CH3*": 16, "Al(CH3CH(CH2)CH3)2* + I*": 14, "Al(CH3CH(CH2)CH3)* + CH3CH(CH2)CH3* + I*": 4}, "adsorption_energy_eV": {"reaction": "Al(CH3CH(CH2)CH3)2I(g) → Al(CH3CH(CH2)CH3)2I*", "rev-vdW-DF2": -1.64, "r²SCAN+rVV10": -1.76, "optB88-vdW": -1.66, "RPBE": -0.24, "range": "1.52 eV, 115% of their mean size (0.12 eV without RPBE)", "signs": "agree"}, "formation_energy_eV": {"reaction": "Al(solid) + 8 CH4(g) + HI(g) → Al(CH3CH(CH2)CH3)2I* + 7.5 H2(g)", "rev-vdW-DF2": 2.46, "r²SCAN+rVV10": 2.95, "optB88-vdW": 2.23, "RPBE": 5.1, "range": "2.87 eV, 90% of their mean size (0.72 eV without RPBE)", "signs": "agree"}, "desorption": {"about": "Whole, by detailed balance with an ideal gas, assuming that every collision sticks with no barrier, on 15 sites a nm². It may react sooner. The adsorbate's atoms vibrate harmonically on a rigid slab, with imaginary modes and those under 50 cm⁻¹ raised to that, which understates the entropy of what is loosely bound.", "°C": [200, 300, 400], "rev-vdW-DF2_zero_point_change_on_adsorbing_eV": -0.0, "free_energy_of_adsorption_at_10_Pa_eV": {"rev-vdW-DF2": [-0.15, 0.15, 0.44], "r²SCAN+rVV10": [-0.27, 0.03, 0.33], "optB88-vdW": [-0.17, 0.13, 0.43]}, "log10_rate_constant_per_s": {"rev-vdW-DF2": [2.0, 4.9, 6.9], "r²SCAN+rVV10": [0.8, 3.9, 6.1], "optB88-vdW": [1.9, 4.8, 6.8], "range": [1.2, 1.0, 0.8]}, "unbound_at_this_structure_or_too_weakly_bound_for_a_rate_in": ["RPBE"]}, "in_rev-vdW-DF2": {"bonded": "Al to 2 Al and 1 Zr; C to 1 Al; I to 1 Al", "bonds_to_the_slab_Å": {"Al1–Al(s)": [2.65, 2.98], "Al1–Zr(s)": [2.98], "C15–Al(s)": [2.26], "I28–Al(s)": [2.78]}, "own_bonds_Å": {"Al1–C2": 2.01, "C2–C5": 1.54, "C5–C7": 1.53, "C5–C11": 1.53, "Al1–C15": 2.24, "C15–C18": 1.54, "C18–C20": 1.53, "C18–C24": 1.53, "Al1–I28": 2.85}, "bader_charge_e": -0.95, "bader_charges_e": {"Al1": 1.32, "C2": -0.67, "C5": 0.09, "C7": 0.03, "C11": 0.02, "C15": -0.83, "C18": 0.09, "C20": 0.02, "C24": 0.0, "I28": -0.72}, "work_function_eV": {"clean": 4.21, "with_it": 4.12}, "d_band_centre_of_the_bonded_atoms_when_clean_eV": 1.24, "largest_move_of_a_slab_atom_Å": 0.14, "wavenumbers_cm-1": "25 33 39 43 55 72 80 85 93 107 116 133 158 177 194 229 235 249 250 287 299 343 369 378 389 421 494 542 603 633 801 813 896 904 920 934 938 942 985 1006 1048 1054 1136 1146 1154 1167 1181 1192 1293 1298 1302 1307 1337 1347 1353 1364 1365 1384 1426 1428 1434 1436 1446 1448 1450 1452 2796 2871 2884 2892 2912 2913 2917 2919 2925 2930 2962 2969 2987 2989 2992 2994 3000 3002", "structure_Å": "Al1 0.00 0.00 1.49; C2 1.11 -1.18 2.68; H3 1.97 -1.54 2.09; H4 0.45 -2.06 2.81; C5 1.61 -0.70 4.06; H6 0.86 -0.01 4.50; C7 1.76 -1.88 5.03; H8 0.80 -2.39 5.18; H9 2.13 -1.54 6.01; H10 2.48 -2.61 4.62; C11 2.94 0.05 3.93; H12 3.26 0.46 4.90; H13 3.72 -0.64 3.57; H14 2.89 0.88 3.21; C15 0.10 2.06 2.38; H16 1.08 1.70 2.76; H17 0.41 3.08 2.05; C18 -0.86 2.28 3.57; H19 -1.12 1.29 3.99; C20 -0.15 3.08 4.66; H21 -0.80 3.21 5.54; H22 0.12 4.09 4.29; H23 0.77 2.59 4.99; C24 -2.16 2.96 3.15; H25 -2.71 2.37 2.40; H26 -1.95 3.96 2.73; H27 -2.83 3.11 4.01; I28 -2.50 -0.89 2.53; Zr(s) 0.05 -0.21 -1.48; Al(s) -0.11 2.27 0.14; Al(s) 2.40 0.83 -0.08; Al(s) -2.36 -1.38 -0.20"}, "doubts": ["Some of these results are doubtful; see the notes after them."], "notes_on_the_results": {"doubts": ["In DFT 3 of its 4 starts didn't stay whole, and the lowest of those became Al(CH3CH(CH2)CH3)I* + CH3CH(CH2)CH3*, so this minimum may be a high and short-lived one, whose energy is no guide to how strongly the face binds it."]}, "run_times": ["a search for a fragment's poses with the learned potential PET-MAD (168 atoms): 2,343 s on 16 vCPUs (Intel Xeon).", "relaxations with a learned potential, and not DFT (168 atoms): 62 s on one shared H100.", "rev-vdW-DF2 relaxation of a slab, 5 runs (140 to 168 atoms): 65 to 2,068 s each on 16 vCPUs (AMD EPYC, Intel Xeon).", "rev-vdW-DF2 single point on a slab, with a search for lower electronic states, 3 runs (140 to 168 atoms): 54 to 387 s each on 16 vCPUs (AMD EPYC).", "r²SCAN+rVV10 single point on a slab, with a search for lower electronic states, 2 runs (140 to 168 atoms): 318 to 382 s each on 16 vCPUs (Intel Xeon).", "optB88-vdW single point on a slab, with a search for lower electronic states, 2 runs (140 to 168 atoms): 72 to 87 s each on 16 vCPUs (AMD EPYC, Intel Xeon).", "RPBE single point on a slab, with a search for lower electronic states, 2 runs (140 to 168 atoms): 33 to 104 s each on 16 vCPUs (AMD EPYC, Intel Xeon).", "rev-vdW-DF2 force constants of an adsorbate by finite differences in the DFT code, 5 runs (168 atoms): 1,527 to 2,373 s each on 16 vCPUs (Intel Xeon)."]}